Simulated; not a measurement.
{"material": "amorphous Hf₇₆Y₁₈La₆ oxynitride with 24% N", "nominal_atomic_percent": {"Hf": 28.37, "La": 2.24, "N": 15.04, "O": 47.63, "Y": 6.72}, "how_its_cells_were_made": "The learned potential PET-MAD-S 1.6 cooled 6 melts of about 100 atoms (starting temperature 4300 to 4500 K) at 95 to 300 K/ps, with its pressure corrected to DFT's, to 45% of their starting temperature, and then to 300 K in a few ps. VASP, in r²SCAN+rVV10 without spin, then relaxed each glass's atoms and volume at 0 K. Springs kept the hot anions from pairing. So fast a quench leaves more disorder than a real glass has, and the composition may really crystallise or unmix.", "cell": "Number 4 of 6. One cell's values scatter about the glass's.", "atoms_in_the_cell": {"Hf": 28, "La": 2, "N": 15, "O": 47, "Y": 7}, "structure": {"method": "A learned potential's quench, last relaxed in r²SCAN+rVV10 by our DFT code.", "cubic_cell_side_angstrom": 11.064, "positions_angstrom": {"Hf": [[4.66, 4.77, 9.47], [0.11, 0.56, 6.28], [9.98, 1.5, 9.35], [6.26, 7.29, 4.75], [6.66, 4.97, 6.98], [9.3, 5.99, 5.21], [7.69, 3.56, 10.18], [6.16, 1.43, 8.14], [2.18, 9.03, 6.02], [1.82, 2.59, 3.83], [4.42, 5.43, 2.62], [2.44, 1.98, 9.38], [3.39, 0.74, 6.65], [0.87, 10.52, 3.62], [3.23, 4.84, 5.67], [9.49, 8.78, 3.5], [8.04, 9.85, 9.74], [7.51, 4.34, 3.09], [10.95, 4.04, 7.84], [5.38, 2.41, 4.85], [10.54, 7.7, 0.77], [6.85, 10.71, 4.8], [8.83, 1.03, 1.96], [1.68, 6.59, 7.85], [1.17, 1.25, 1.09], [6.93, 9.54, 1.66], [4.57, 10.87, 10.39], [0.34, 9.63, 9.36]], "La": [[1.56, 6.83, 3.38], [5.39, 8.48, 8.13]], "N": [[6.97, 5.37, 9.12], [3.44, 2.58, 5.36], [5.29, 10.59, 1.16], [1.51, 4.7, 6.82], [1.91, 11.02, 5.46], [9.72, 10.62, 8.5], [4.13, 1.21, 8.57], [7.3, 5.44, 5.01], [6.27, 10.68, 9.1], [2.26, 0.83, 2.75], [0.08, 1.85, 4.71], [1.21, 8.64, 7.81], [2.65, 4.59, 3.63], [8.17, 10.46, 3.15], [10.59, 9.82, 5.08]], "O": [[5.52, 0.79, 6.28], [10.39, 6.85, 3.75], [0.97, 3.07, 1.69], [7.88, 2.27, 3.34], [5.38, 0.72, 3.82], [9.44, 2.26, 0.28], [6.76, 2.97, 6.36], [4.85, 5.61, 0.26], [3.84, 9.73, 6.75], [0.5, 0.43, 10.3], [0.54, 2.93, 9.54], [1.59, 1.08, 7.73], [4.69, 4.56, 7.25], [7.99, 1.82, 9.09], [8.31, 7.84, 4.82], [10.69, 0.42, 2.13], [5.89, 6.81, 6.68], [2.37, 9.05, 3.86], [9.27, 4.53, 6.73], [3.48, 7.11, 2.02], [0.14, 8.9, 2.37], [3.05, 3.78, 9.86], [6.62, 9.19, 6.01], [8.18, 10.85, 0.49], [9.82, 7.1, 6.89], [5.87, 9.0, 3.45], [9.37, 4.35, 3.89], [6.43, 6.21, 2.61], [5.81, 3.01, 9.57], [10.24, 2.14, 7.38], [2.92, 0.99, 11.04], [7.53, 4.23, 1.03], [7.81, 8.34, 8.4], [3.89, 9.1, 10.03], [4.53, 6.2, 4.49], [9.43, 4.11, 9.38], [0.28, 5.77, 9.06], [0.89, 6.25, 0.99], [9.38, 6.1, 0.11], [2.42, 6.95, 5.9], [1.15, 8.64, 10.93], [8.65, 8.06, 1.76], [9.84, 8.49, 10.09], [3.37, 6.48, 8.95], [6.88, 8.49, 10.92], [5.53, 3.74, 3.33], [8.36, 0.44, 5.86]], "Y": [[2.94, 7.36, 11.03], [10.94, 4.43, 0.12], [7.11, 6.43, 0.53], [4.05, 10.34, 2.92], [9.01, 2.61, 5.39], [9.11, 6.52, 8.91], [8.92, 9.16, 6.68]]}}, "density": {"method": "The volume that VASP's r²SCAN+rVV10 gave after the learned potential's quench.", "known_error": "It was 4% from the measured density (root mean square) in 45 oxide glasses and dense films.", "g_per_cm3": 8.41}, "thermal_conductivity": {"method": "Calculated by the harmonic theory of Allen and Feldman, in r²SCAN+rVV10 without spin, by our plane-wave PAW DFT code. That relaxed the cell's atoms again at its volume, to 0.003 eV/Å, and found its force constants by perturbation theory, at 500 eV and Γ. They were interpolated to 4×4×4 wavevectors, with the long-ranged forces of the Born charges. A mode's diffusivity sums its couplings to the others by the heat flux, and we gave that sum's delta function a Gaussian's standard deviation of 1.1 meV, which is four spacings of the lower half of the modes. The modes have Bose–Einstein statistics, and the structure is frozen at every temperature. Anharmonicity, the long free paths of sound waves, any electrons' heat and a film's interfaces are left out.", "known_error": "It usually reads low, and it failed its check on films. For about 55 bulk oxide glasses at room temperature, it gave a median 0.8 of the measured value, and 0.65 to 1.1 for eight in ten. About a quarter of those were measured as diffusivities, which we multiplied by our own heat capacities. For 19 oxide and nitride films the median was 0.8 too, but that range was 0.5 to 1.6, and it predicted the changes between one laboratory's films no better than assuming none. In–Zn and In–Ga–Zn oxides read 0.45 to 0.75, and no oxide of Hf or Zr could be checked. Other temperatures are nearly unchecked, and the cold values can be much lower still, as Si₃N₄'s was at 100 K.", "at_300_k_w_per_m_k": 0.78, "along_x_y_and_z_at_300_k_w_per_m_k": [0.761, 0.796, 0.783], "by_temperature_w_per_m_k": {"100 K": 0.41, "150 K": 0.55, "200 K": 0.653, "250 K": 0.727, "300 K": 0.78, "400 K": 0.845, "500 K": 0.881, "600 K": 0.903}}, "dielectric_response": {"method": "Perturbation theory in r²SCAN+rVV10 by our DFT code, on a shifted 2×2×2 mesh, with the ions' part from the harmonic modes at Γ. One soft mode can dominate that part in a cell.", "known_error": "These weren't themselves checked against measurements. In 356 oxide cells both constants were a median 2% above those of a method in VASP, whose static constant erred by about 25% against measured oxides. That one was 1.6 to 1.8 times too high for five of nine films with much La or Zr, and only 0.4 to 0.6 of the four highest measured constants, those of Nb₂O₅, SrTa₂O₆, LaLuO₃ and a bismuth borate.", "electronic_dielectric_constant": 4.87, "static_dielectric_constant": 20.5, "mean_born_charges_e": {"Hf": 4.68, "La": 4.36, "N": -3.16, "O": -2.55, "Y": 3.95}}, "notes_on_the_results": {"remarks": ["2 of the 6 melts showed Bragg peaks at first, and ended amorphous only when cooled again, faster."]}, "run_times": ["r²SCAN+rVV10 relaxation, perturbation theory with a field and Allen–Feldman sums in our DFT code (99 atoms): 1,108 s on 16 vCPUs (AMD EPYC)."]}